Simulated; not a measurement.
{"material": "amorphous Si₈₉La₁₁ oxynitride with 21% N", "nominal_atomic_percent": {"La": 3.99, "N": 13.39, "O": 50.38, "Si": 32.24}, "how_its_cells_were_made": "The learned potential PET-MAD-S 1.6 cooled 6 melts of about 102 atoms (starting temperature 3800 to 4400 K) at 85 to 96 K/ps, with its pressure corrected to DFT's, to 45% of their starting temperature, and then to 300 K in a few ps. VASP, in r²SCAN+rVV10 without spin, then relaxed each glass's atoms and volume at 0 K. Springs kept the hot anions from pairing. So fast a quench leaves more disorder than a real glass has, and the composition may really crystallise or unmix.", "cells": 6, "density": {"method": "The volume that VASP's r²SCAN+rVV10 gave after the learned potential's quench.", "known_error": "It was 4% from the measured density (root mean square) in 45 oxide glasses and dense films.", "g_per_cm3": 2.98}, "thermal_conductivity": {"method": "Calculated by the harmonic theory of Allen and Feldman, in r²SCAN+rVV10 without spin, by our plane-wave PAW DFT code. That relaxed each cell's atoms again at its volume, to 0.003 eV/Å, and found its force constants by perturbation theory, at 500 eV and Γ. They were interpolated to 4×4×4 wavevectors, with the long-ranged forces of the Born charges. A mode's diffusivity sums its couplings to the others by the heat flux, and we gave that sum's delta function a Gaussian's standard deviation of 1.5 meV, which is four spacings of the lower half of the modes. The modes have Bose–Einstein statistics, and the structure is frozen at every temperature. Anharmonicity, the long free paths of sound waves, any electrons' heat and a film's interfaces are left out.", "known_error": "It usually reads low, and it failed its check on films. For about 55 bulk oxide glasses at room temperature, it gave a median 0.8 of the measured value, and 0.65 to 1.1 for eight in ten. About a quarter of those were measured as diffusivities, which we multiplied by our own heat capacities. For 19 oxide and nitride films the median was 0.8 too, but that range was 0.5 to 1.6, and it predicted the changes between one laboratory's films no better than assuming none. In–Zn and In–Ga–Zn oxides read 0.45 to 0.75, and no oxide of Hf or Zr could be checked. Other temperatures are nearly unchecked, and the cold values can be much lower still, as Si₃N₄'s was at 100 K.", "numerical_tests": "In tests on three to fourteen oxide cells each, other k-points, a higher cutoff or HSE06 moved the value at 300 K by under 2%. Twice the atoms moved Al₂O₃'s by 2%, and SiO₂'s by −1 ± 8%. VASP's force constants, with our own sum, agreed within 3% in two cells.", "at_300_k_w_per_m_k": 0.869, "its_standard_error_over_the_cells": 0.02, "by_cell_at_300_k_w_per_m_k": {"1": 0.82, "2": 0.87, "3": 0.834, "4": 0.922, "5": 0.876, "6": 0.888}, "thermal_diffusivity_at_300_k_mm2_per_s": 0.475, "by_temperature_w_per_m_k": {"100 K": 0.395, "150 K": 0.572, "200 K": 0.701, "250 K": 0.796, "300 K": 0.869, "400 K": 0.969, "500 K": 1.03, "600 K": 1.07}}, "minimum_thermal_conductivity": {"method": "Cahill and Pohl's formula, for comparison, with the speeds of sound from Voigt's averages of VASP's r²SCAN+rVV10 elastic constants. For those a learned potential proposed how the ions follow a strain.", "known_error": "For about 75 oxides and nitrides, the value at 300 K was a median 1.0 times the measured one, and 0.7 to 1.6 for eight in ten. Such cells' Young's moduli average about a fifth under the measured ones, so the speeds are probably a tenth low.", "longitudinal_and_transverse_speeds_km_per_s": [6.06, 3.54], "at_300_k_w_per_m_k": 1.1, "at_high_temperature_w_per_m_k": 1.3}, "thermodynamics": {"method": "Our harmonic sums over the same r²SCAN+rVV10 modes of our DFT code, at constant volume.", "known_error": "They weren't checked against measurements. They leave out anharmonicity, expansion, the glass transition and the configurational entropy.", "heat_capacity_j_per_g_k": {"100 K": 0.216, "150 K": 0.342, "200 K": 0.448, "250 K": 0.538, "300 K": 0.614, "400 K": 0.729, "500 K": 0.806, "600 K": 0.858}, "vibrational_entropy_at_300_k_j_per_k_and_mole_of_atoms": 14.2, "zero_point_energy_mev_per_atom": 101.0}, "vibrations": {"method": "Our sums over the same harmonic r²SCAN+rVV10 modes and Allen–Feldman diffusivities of our DFT code, with the cells pooled. A participation ratio is 1 where all atoms share a mode's energy equally.", "known_error": "They weren't checked against measurements. In four cells of various glasses, VASP's wavenumbers agreed within about 5 cm⁻¹ (root mean square). So small a cell describes the lowest band poorly, and overstates a localised mode's participation ratio.", "columns": ["per cent of the modes", "their mean diffusivity in mm²/s", "per cent of the conductivity at 300 K", "their mean participation ratio at Γ", "per cent of the infrared intensity at Γ, by the Born charges of every cell"], "by_wavenumber_per_cm": {"0 to 100": [5.8, 0.747, 15.0, 0.17, 0.4], "100 to 200": [11.9, 0.623, 24.7, 0.42, 1.1], "200 to 300": [12.2, 0.542, 20.6, 0.45, 1.9], "300 to 400": [12.6, 0.475, 16.7, 0.46, 4.3], "400 to 500": [11.8, 0.38, 10.9, 0.46, 9.3], "500 to 600": [6.2, 0.287, 3.7, 0.39, 3.6], "600 to 700": [5.6, 0.307, 2.8, 0.33, 3.4], "700 to 800": [6.9, 0.244, 2.2, 0.28, 6.3], "800 to 900": [6.3, 0.149, 1.0, 0.2, 14.2], "900 to 1000": [6.3, 0.162, 0.8, 0.14, 20.8], "1000 to 1100": [7.2, 0.23, 1.0, 0.18, 21.1], "1100 to 1200": [5.4, 0.26, 0.6, 0.15, 9.9], "1200 to 1300": [1.7, 0.151, 0.1, 0.06, 3.0], "1300 to 1400": [0.2, 0.032, 0.0, 0.02, 0.5]}}, "dielectric_response": {"method": "Perturbation theory in r²SCAN+rVV10 by our DFT code, on a shifted 2×2×2 mesh, with the ions' part from the harmonic modes at Γ. One soft mode can dominate that part in a cell, so these are medians over every cell.", "known_error": "These weren't themselves checked against measurements. In 356 oxide cells both constants were a median 2% above those of a method in VASP, whose static constant erred by about 25% against measured oxides. That one was 1.6 to 1.8 times too high for five of nine films with much La or Zr, and only 0.4 to 0.6 of the four highest measured constants, those of Nb₂O₅, SrTa₂O₆, LaLuO₃ and a bismuth borate.", "electronic_dielectric_constant": 2.77, "static_dielectric_constant": 6.81, "mean_born_charges_e": {"La": 3.84, "N": -2.11, "O": -1.8, "Si": 3.22}}, "run_times": ["r²SCAN+rVV10 relaxation, perturbation theory with a field and Allen–Feldman sums in our DFT code, 6 runs (97 to 105 atoms): 387 to 591 s each on 16 vCPUs (AMD EPYC)."]}